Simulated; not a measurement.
{"formula": "Fe(BF4)2", "space_group": "C2/m", "property": "magnetic ordering temperature, exchange couplings and magnons", "method": {"name": "r²SCAN+U+rVV10 (U = 2.5 eV on Fe) fit to collinear orders' energies, with a classical Monte Carlo", "program": "The DFT code and UppASD 6.0.2", "known_error": "On oxides and fluorides with a U it was mostly too low, and came within a quarter of the measured ordering temperature for 7 of 9 in our first test but only 1 of 11 in a second, where it gave 0.1 to 2 times the measured one, and it was far too high for a ferromagnetic iodide."}, "notes": ["These values belong to the calculated collinear order, which may well not be the real one, and another order would have others.", "The couplings are from the energies of collinear orders, with the relaxed crystal held. 10 runs were made, in cells of up to 22 atoms. The k-meshes have 36 to 45 points.", "They are fitted to E = −Σ J e·e over pairs of unit vectors, so a positive J favours parallel spins. There are 5 couplings, out to 7.4 Å, which take in those of longer bonds. They have as many terms as there are energies, so nothing tests the fit.", "The magnons are from linear spin-wave theory without anisotropy.", "The Curie–Weiss temperature is much rougher than an ordering temperature, and can have the wrong sign where couplings compete.", "A coupling's neighbours are the number of such pairs that an atom of its first site has, on average.", "With the same couplings, quantum spins S would have mean-field and Curie–Weiss temperatures (S + 1)/S times as large as these classical ones.", "With a U the couplings and magnons may still be too strong. Classical spins order too low, which can hide that in the temperature.", "The remaining notes are on the crystal's structure and ground state.", "In our tests on five chlorides and bromides, the gap in r²SCAN with a U was up to 1.5 eV too narrow. We have tested no fluoride, whose gap may be several eV too narrow.", "r²SCAN+U+rVV10 can choose the wrong magnetic order, or give one to a crystal that really has none."], "caution": "Some of these results are doubtful; see the notes after them.", "values": {"neel_temperature_K": null, "mean_field_temperature_K": 1.4, "curie_weiss_temperature_K": -1.3, "model_keeps_the_order": true, "magnon_bandwidth_meV": 0.19, "fastest_magnon_speed_km_per_s": 0.13, "slowest_magnon_speed_km_per_s": 0.01, "mean_spins_with_what_they_induce_μB": {"Fe": 4.0}, "chief_couplings": [{"pair": "Fe–Fe", "distance_Å": 4.84, "neighbours": 2, "spins": "opposed", "J_meV": -0.17}, {"pair": "Fe–Fe", "distance_Å": 5.48, "neighbours": 4, "spins": "opposed", "J_meV": 0.0}, {"pair": "Fe–Fe", "distance_Å": 5.65, "neighbours": 2, "spins": "parallel", "J_meV": 0.0}, {"pair": "Fe–Fe", "distance_Å": 6.54, "neighbours": 4, "spins": "parallel", "J_meV": 0.0}, {"pair": "Fe–Fe", "distance_Å": 7.44, "neighbours": 4, "spins": "opposed", "J_meV": 0.0}]}, "structure": {"cell": {"a": 9.379, "b": 5.655, "c": 4.838, "beta": 103.61}, "sites": [["Fe", "2a", 0, 0, 0], ["B", "4i", 0.1982, 0, 0.6709], ["F", "4i", 0.1578, 0, 0.3658], ["F", "4i", 0.3454, 0, 0.7611], ["F", "8j", 0.1295, 0.1966, 0.7686]], "relaxed_in": "r²SCAN+U+rVV10 (U = 2.5 eV on Fe)", "starting_structure": "a calculated one from the Alexandria database"}, "ground_state": {"method": "r²SCAN+U+rVV10", "program": "dft", "energy_above_hull_meV_per_atom": 27, "magnetic_order": "antiferromagnetic", "kind_of_order_is_decided_in_this_method": false}, "notes_on_the_results": {"notes": ["All of one atom's couplings add up to: Fe +0.36 meV. In such a sum each counts as positive where it favours this order. In the model, parallel spins lie 0.35 meV per spin above this order, with the structure held.", "In the model this order is stable against every small turn, so no spiral, canting or other order lies lower.", "In a classical Monte Carlo (UppASD) it orders at 0.34 K, against 1.4 K in mean field. Its couplings of over a twentieth of the strongest join the spins only into chains. The Monte Carlo's figure then rests on what little holds the order together, and on the shape of the sample that was simulated, so it isn't given as a value. Whether and where the real crystal orders would also depend on quantum fluctuations and on the anisotropy, which is left out.", "The remaining notes are on the crystal's structure and ground state.", "The magnetic order is undecided, since the lowest states are too close to rank with confidence.", "The gap depends on the order: in r²SCAN+U+rVV10 and on the same k-points, another state, with a net moment of 4.0 μB per formula unit, has a gap that is 0.06 eV narrower."]}, "run_times": {"this_property": ["r²SCAN+U+rVV10 single point, 10 runs (22 atoms, spin-polarised): from 6 s (36 k-points) to 12 s (40 k-points) on 16 vCPUs (AMD EPYC), summing to 84 s.", "UppASD, classical Heisenberg Monte Carlo temperature scan with the model's ground state and spin waves (2 spins and 16 couplings per cell, supercells of some thousands of spins): 19 s on 16 vCPUs (AMD EPYC).", "Together these used 27 vCPU-minutes."]}}